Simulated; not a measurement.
{"formula": "Cs2AgSbCl6", "space_group": "Fm-3m", "property": "refractive index and optical absorption", "method": {"name": "r²SCAN+rVV10 by independent particles, moved to HSE06's gap, without excitons, local fields, phonons or spin–orbit coupling", "program": "dft", "known_error": "In our tests on 54 crystals with direct gaps over 1.2 eV, it missed the refractive index measured below the gap by 3% on average, while Abbe numbers were about a quarter too high, and absorption near the edge was often only half the measured."}, "notes": ["The onsets share the error of HSE06's gap. In our tests on 80 compounds of Cu or Ag, HSE06 missed the measured gap by 0.35 eV on average, and was usually too narrow.", "Coordinates of k are in the reciprocal axes of the conventional cell.", "The remaining notes are on the crystal's structure and ground state.", "r²SCAN+rVV10 puts Cu's and Ag's filled d levels too high, so such a compound's gap is typically 1 to 2 eV too narrow, and can close."], "caution": "Some of these results are doubtful; see the notes after them.", "structure": {"cell": {"a": 10.616}, "sites": [["Cs", "8c", 0.25, 0.25, 0.25], ["Ag", "4a", 0, 0, 0], ["Sb", "4b", 0.5, 0.5, 0.5], ["Cl", "24e", 0.2512, 0, 0]], "relaxed_in": "r²SCAN+rVV10", "starting_structure": "a measured one from the Crystallography Open Database"}, "values": {"refractive_index_at_long_wavelengths": 2.07, "electronic_permittivity": 4.28, "refractive_index_at_589_nm": 2.22, "abbe_number": null, "onset_of_direct_absorption_at_1_per_μm_eV": 3.26, "onset_above_band_gap_eV": 1.11, "onset_of_direct_absorption_at_10_per_μm_eV": 3.26, "direct_absorption_at_589_nm_per_μm": 0, "efficiency_of_an_ideal_solar_cell_0.5_μm_thick_by_direct_absorption_percent": 1.5}, "ground_state": {"method": "r²SCAN+rVV10", "program": "dft", "energy_above_hull_meV_per_atom": 0, "magnetic_order": "none"}, "notes_on_the_results": {"notes": ["Every transition is moved up by 0.61 eV, which makes the least direct gap 3.26 eV, as in HSE06. The band gap in HSE06 is 2.15 eV, and without phonons nothing is absorbed between the two.", "The transition across r²SCAN+rVV10's least direct gap, at a point near k = (0.78, 0.44, 0.22), is allowed: its Kane energy 2|p|²/m is 2.27 eV, as a mean over polarisations.", "Up to 10 eV, the mean ε₂, smoothed, has peaks of 5.5 at 3.4 eV, 5.4 at 4.5 eV, 1.7 at 6.7 eV and 3.1 at 8.2 eV.", "The index rises by 0.1511 from 656 to 486 nm, for an Abbe number of 8.1, which doesn't count, since with phonons the crystal would absorb some of that light across its indirect gap.", "Sunlight (AM1.5G) offers 11.6 mA/cm² above the band gap of 2.15 eV, of which a film 500 nm thick on a mirror, with no reflection at its front, absorbs 0.9 by direct transitions. With only the radiative loss of a perfect absorber with that gap, a film's efficiency would be 1.5%. With so indirect a gap a real film also absorbs with a phonon's help, as silicon does, and could be far more efficient.", "Spin–orbit coupling, which is left out, narrows the least direct gap by 0.10 eV, and may move the onsets by as much."]}, "run_times": {"this_property": ["HSE06 single point with band energies (10 atoms, 3×3×3 k-mesh, bands at 4 k-points): 16 s on 16 vCPUs (AMD EPYC).", "r²SCAN+rVV10 single point with independent-particle optics, 2 runs (10 atoms, 4×4×4 k-mesh): 20 s (1 k-point for the optics, 23 empty bands) and 1.7 min (53 empty bands) on 4 vCPUs (AMD EPYC).", "Together these used 12 vCPU-minutes."]}}